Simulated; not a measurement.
{"formula": "CsF", "space_group": "Fm-3m", "property": "orbital make-up of the electronic states", "method": {"name": "r²SCAN, with Löwdin's projections of the states", "program": "our DFT code", "known_error": "In our tests on 61 crystals, our DFT code and VASP agreed within 0.05 eV on a centre and 1 point on a share nine times in ten, but another choice of orbitals often changes a share by 10 to 60% of itself, and typically moves a centre by 0.1 eV, or by 0.3 for an early metal's d and 0.7 for a metal's p."}, "notes": ["Our DFT code projects the states on free atoms' orbitals, made orthogonal by Löwdin's method, and our own script averages over energy, so counts and shares are approximate.", "A shell's centre is the mean energy of the middle 80% of its filled states, over all its element's atoms, and its marks are the means around their 10% and 90% points. Its count includes its share of the bonds, so a formally empty shell has one too.", "What a shell has below the lowest energy that is counted, as in the 2s bands of N, O and F, is left out, so its count can be short.", "Energies are from the valence-band top, and states are counted down to −12 eV, or −17 for Cs 5p. A shell may have gaps between its marks, so its centre is a mean and needn't be a level. Weight in a distant band can pull a mark far out, and the centre too.", "The shares of the highest filled and the lowest empty state are means over any states that are degenerate with them. Those within 0.3 eV can differ, since a flatter band nearby can outweigh that state.", "The empty d shell of Cs isn't projected on, so the other atoms' shares take in part of that weight.", "These states are calculated without spin–orbit coupling, which would split Cs 5p.", "The remaining notes are on the crystal's structure and ground state.", "The gap of a halide in r²SCAN is typically 25 to 35% too narrow, by our tests."], "caution": "Some of these results are doubtful; see the notes after them.", "values": {"filled_shells": {"Cs 5p": {"electrons_per_atom": 5.9, "centre_eV": -5.43, "lower_mark_eV": -5.9, "upper_mark_eV": -4.8}, "F 2p": {"electrons_per_atom": 5.9, "centre_eV": -0.5, "lower_mark_eV": -1.0, "upper_mark_eV": -0.2}}, "shares_within_0.3_eV_of_the_valence_band_top_percent": {"F 2p": 93, "the rest": 7}, "shares_within_0.3_eV_of_the_conduction_band_bottom_percent": {"the rest": 100}, "shares_of_the_highest_filled_state_percent": {"F 2p": 91, "the rest": 9}, "shares_of_the_lowest_empty_state_percent": {"the rest": 100}}, "structure": {"cell": {"a": 6.012}, "sites": [["Cs", "4a", 0, 0, 0], ["F", "4b", 0.5, 0.5, 0.5]], "relaxed_in": "r²SCAN", "starting_structure": "a measured one from the Crystallography Open Database"}, "ground_state": {"method": "r²SCAN", "program": "our DFT code", "energy_above_hull_meV_per_atom": 0, "magnetic_order": "none"}, "notes_on_the_results": {"notes": ["The highest energy at which Cs 5p holds most of the states is −4.96 eV, and the next band begins 4.10 eV above that.", "The rest of the states lies in shells that aren't named, such as most elements' outer s, or in no orbital, as between the atoms. At the conduction-band bottom it is so large that the named shells are a poor description. Most metals' empty p shells aren't projected on, so their neighbours' counts and shares take in part of that weight."]}, "run_times": {"this_property": ["Our DFT code, r²SCAN single point with density of states (2 atoms, 7×7×7 k-mesh, 16×16×16 k-mesh for the density of states): 3 s on 4 vCPUs (AMD EPYC)."]}}